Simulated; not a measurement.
{"formula": "MgZn3S4", "space_group": "I-42m", "property": "point defect", "of": {"defect": "S on Zn's site", "site": ["Zn", "4d", 0, 0.5, 0.25]}, "method": {"name": "HSE06 supercell at one k-point, with the atoms held where r²SCAN left them after a search in PBEsol, and corrected for its size", "program": "VASP 6.6.1, with our DFT code for the band gap and the permittivities, and pydefect 0.10.1 for the correction"}, "notes": ["VASP then ran HSE06 on six of the defect's structures and on the perfect cell, with the atoms held. Those are the states that were stable in r²SCAN or might become so, and the hybrid hasn't tested any other charge. The valence-band top is the perfect cell's highest level, moved by r²SCAN's step from its k-point to the true top, and the gap of 3.6 eV is HSE06's by our DFT code.", "Only the nearest neighbours are listed, so longer bonds may be left out.", "The remaining notes are on the crystal's structure and ground state.", "The gap in r²SCAN is typically 20 to 30% too narrow, by our tests."], "caution": "Some of these results are doubtful; see the notes after them.", "structure": {"cell": {"a": 5.459, "c": 10.907}, "sites": [["Mg", "2a", 0, 0, 0], ["Zn", "2b", 0, 0, 0.5], ["Zn", "4d", 0, 0.5, 0.25], ["S", "8i", 0.2423, 0.2423, 0.3718]], "relaxed_in": "r²SCAN", "starting_structure": "a calculated one from the Alexandria database"}, "values": {"host_band_gap_eV": 3.62, "stable_charges": [2, 1, 0, -1, -2], "further_charges_may_be_stable": true, "transition_levels": [{"charges": "+2/+1", "above_valence_band_eV": 0.38, "below_conduction_band_eV": 3.23}, {"charges": "+1/0", "above_valence_band_eV": 0.67, "below_conduction_band_eV": 2.95}, {"charges": "0/-1", "above_valence_band_eV": 1.99, "below_conduction_band_eV": 1.62}, {"charges": "-1/-2", "above_valence_band_eV": 2.44, "below_conduction_band_eV": 1.17}]}, "ground_state": {"method": "r²SCAN", "program": "our DFT code", "energy_above_hull_meV_per_atom": 17, "magnetic_order": "none"}, "notes_on_the_results": {"notes": ["Charges from +4 to −2 were calculated, in a supercell of 48 atoms whose images lie 10.2 Å apart. There, at one mean-value k-point, away from Γ, VASP relaxed 25 defect structures with PBEsol, and then, with r²SCAN, the best at each charge that the defect held. A relaxation stops, often at its first step in the second functional, once it is predicted to gain under 4 meV more in the first or 8 meV in the second, and that gain is counted. One that runs out of steps may have up to 50 meV left. The size correction (after Kumagai and Oba) uses a static permittivity of 7.9 to 8.0 by axis. Of two sites it is on the one that is lowest at a charge of +4, by 0.35 eV in PBEsol. Its other charges were started only there, and on another site its levels may differ.", "As the Fermi level rises through the gap, the defect's charge seems to go from +2 to +1, then 0, then −1, then −2. (+2/+1) lies 0.38 eV above the valence-band top and 3.23 eV below the conduction-band bottom. (+1/0) lies 0.67 eV above the valence-band top and 2.95 eV below the conduction-band bottom. (0/−1) lies 1.99 eV above the valence-band top and 1.62 eV below the conduction-band bottom. (−1/−2) lies 2.44 eV above the valence-band top and 1.17 eV below the conduction-band bottom.", "Counting from the valence-band top, the study from r²SCAN's energies, in the same gap, has (+2/+1) at 0.34 eV; (+1/0) at 0.78 eV; (0/−1) at 1.95 eV; (−1/−2) at 2.48 eV.", "At a charge of +2, it has 3 S at 2.09 to 2.48 Å, where Zn had 4 S at 2.34 Å (of which 1 S is now 2.64 Å away). At a charge of +1, with one unpaired electron and 80% of the atoms' spin on two S, it has 3 S at 2.19 to 2.46 Å, where Zn had 4 S at 2.34 Å (of which 1 S is now 2.90 Å away), and lies 0.5 Å off the site. At a charge of 0, it has 3 S at 2.22 to 2.50 Å, where Zn had 4 S at 2.34 Å (of which 1 S is now 3.29 Å away), and lies 0.8 Å off the site. At a charge of −1, with one unpaired electron and 56% of the atoms' spin on one S, it has 1 S at 2.10 Å, where Zn had 4 S at 2.34 Å (of which 3 S are now 2.73 to 3.35 Å away), and lies 1.2 Å off the site. At a charge of −2, it has 2 S at 2.17 to 2.64 Å and 1 Mg at 2.52 Å, where Zn had 4 S at 2.34 Å (of which 2 S are now 3.39 Å away), and lies 1.4 Å off the site, and one S atom has moved 0.7 Å away from the defect's site.", "The study in r²SCAN has these doubts, which the hybrid hasn't tested. A separate search, for the crystal's doping limits, found this defect lower, with a formation energy at the valence-band top of 1.34 eV at a charge of +1, though perhaps on another site. So a stable charge or a level may be missing or wrong here.", "HSE06 often makes so wide a gap too narrow, by a few tenths of an eV or, in the widest, by over 2 eV, so levels may lie further from one edge or both than is given, and one just inside the true gap may be missed."], "on_the_method": {"known_error": "This sort of defect wasn't checked systematically, but donors' levels deeper than 0.1 eV were 0.3 eV from measured ones on average, and anion vacancies' 0.5 eV."}}, "run_times": {"this_property": ["Our DFT code, r²SCAN single point (8 atoms, 75 k-points): 7 s on 4 vCPUs (AMD EPYC).", "Our DFT code, HSE06 single point (8 atoms, 75 k-points): 20 s on 16 vCPUs (AMD EPYC).", "Our DFT code, r²SCAN single point with band energies (8 atoms, 147 k-points, bands at 4 k-points): 10 s on 4 vCPUs (AMD EPYC).", "Our DFT code, r²SCAN DFPT Γ-point phonons, permittivity and Born charges with their ground state (8 atoms, 5×5×5 k-mesh, further k-points of its own for the field's response): 21 s on 16 vCPUs (AMD EPYC).", "pydefect, finite-size charge corrections, 30 runs: 2 to 3 s each on 4 vCPUs, summing to 72 s.", "Its runs, timed or not, include those on the perfect crystal, and the semilocal search for the defect's structures."]}}